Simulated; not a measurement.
{"step": "CH3CC* → CH2CC* + H*", "face": "CoSi(100)", "about": "Part of a network of reactions for the thermal atomic layer deposition of CoSi on itself. The slab was cut from the crystal at rev-vdW-DF2's lattice (a = 4.419 Å), and is 7.5 Å thick, with its lowest 50% of atoms held and Co and Si outermost. In rev-vdW-DF2 it had the lowest surface energy, by only 1 to 3%, of 29 endings of 6 low-index faces that aren't polar, each in its smallest cell, at chemical potentials midway between those of the film's equilibria with its two neighbouring solids. In rev-vdW-DF2's tests of this slab with Cl, CO and an adatom, a finer k-mesh than the energies' moved an energy of adsorption by up to 0.008 eV (0.5%), a wider cell (where the site was the same) by 0.005 eV (0.3%), and more held layers by 0.01 eV (0.7%), where the percentages are of those energies' mean size. The clean slab has no moment in rev-vdW-DF2, but r²SCAN+rVV10 has a magnetic state that is 20 meV an atom lower, which isn't used.", "method": "Plane-wave PAW DFT in our DFT code. rev-vdW-DF2 made the structures and vibrations, from starts that learned potentials proposed, and r²SCAN+rVV10, optB88-vdW and RPBE are single points on those structures. optB88-vdW is close kin to rev-vdW-DF2, so their agreement shows little, and RPBE has no dispersion, so it binds large fragments too weakly. A star marks what is adsorbed. Each fragment is alone in its cell on a clean face, where a film that grows is crowded and rough. Energies are electronic, with no zero-point energy unless they say so. The slab is Co48Si48, with its lowest 48 atoms held, in a cell of 1.17 nm² by 25 Å, with a dipole correction. Its k-mesh is 2×2 shifted for structures and 3×3 for energies, which are extrapolated from a Gaussian smearing of 0.2 eV. Each energy had a search for lower electronic states. rev-vdW-DF2's also tested for a magnet, and the other methods have spin only where it found one. Wavenumbers are with the slab held still, so by the reduced mass the stretch of a bond to one of its atoms is too low, by up to about half where that atom is much the lighter. Reactants and products are each at their lowest found, and apart, from runs that aren't among those timed here. Atoms count as bonded within 1.22 times the sum of their covalent radii plus 0.1 Å, and hollows of different stacking aren't told apart.", "search": "The learned potential PET-MAD began 18 scans and 40 guesses with the bonds half made, and refined the lowest, which it also tried at 24 other places. Another learned potential climbed from 32 copies of the lowest tops. DFT tried 3 of the lowest paths, and a lower one may exist. Moves between sites and conformers are taken to be faster than the step. One calculator jumped between all these structures, which is the likely cause of any warning on its trajectory's energy.", "known_errors": ["Against 15 barriers of small molecules on Ru, Rh, Ir and NiAl, derived from measurements (three are those of functionals that match molecular beams, one of them RPBE), the mean absolute error was 0.41 eV (46% of the mean size) in rev-vdW-DF2, 0.50 (55%) in r²SCAN+rVV10, 0.35 (39%) in optB88-vdW and 0.16 (18%) in RPBE. On average rev-vdW-DF2 put the 7 from the gas 0.56 eV (77%) too low, the 5 splittings on the surface 0.29 eV (31%) too low and the 3 recombinations 0.28 eV (22%) too high. In rev-vdW-DF2, 29 differences between them of over 0.2 eV (0.87 on average) were 58% off, and 86% had the right sign. So rev-vdW-DF2 missed our pass mark (0.2 eV and 25%, with differences under 50% off and 85% right in sign). RPBE met it. Trends between faces are barely tested. No measured case had a halogen, a precursor or a large ligand, or was on Mo or a silicide.", "A random 162 steps were searched again on PET-MAD alone, about three times as hard and from another seed. In rev-vdW-DF2 its top was over 0.1 eV lower (about 14% of a typical barrier) in 24, and that much higher in 11. Only 10 of the lower ones were converged saddles that lead to the products, and those were at most 0.5 eV lower.", "As a test of the program alone, VASP made r²SCAN+rVV10 single points on the same structures for 1099 steps of smaller fragments without spin. Its barriers differed from our DFT code's by a mean 0.004 eV (0.6% of their mean size), and by at most 0.03."], "outcome": "The top is a saddle that was converged on DFT's forces, with a negative curvature along its mode. DFT relaxations from its two sides gave the structures before and after it. Those could stop at 0.05 eV/Å, so either may be a shelf and no true minimum.", "top_above_the_reactants_eV": {"rev-vdW-DF2": 0.91, "r²SCAN+rVV10": 0.82, "optB88-vdW": 1.14, "RPBE": 1.29, "range": "0.47 eV, 45% of their mean size (0.32 eV without RPBE)"}, "reaction_energy_eV": {"rev-vdW-DF2": 0.53, "r²SCAN+rVV10": 0.43, "optB88-vdW": 0.71, "RPBE": 0.86, "range": "0.43 eV, 68% of their mean size (0.28 eV without RPBE)", "signs": "agree"}, "rates": {"about": "By transition-state theory, at kT/h over the highest in free energy of the top and the two sides, with no tunnelling, diffusion or count of equivalent paths. Where two fragments meet, a constant is per site, and is to be multiplied by both coverages. The adsorbate's atoms vibrate harmonically on a rigid slab, with imaginary modes and those under 50 cm⁻¹ raised to that, which understates the entropy of what is loosely bound.", "°C": [200, 300, 400], "forward": {"rev-vdW-DF2_zero_point_change_to_the_top_eV": -0.16, "rev-vdW-DF2_prefactor_over_the_top_at_300_°C_per_s": "1.2e+12", "log10_rate_constant_per_s": {"rev-vdW-DF2": [4.0, 5.5, 6.5], "r²SCAN+rVV10": [5.0, 6.3, 7.2], "optB88-vdW": [1.7, 3.5, 4.8], "RPBE": [0.0, 2.2, 3.7], "range": [5.0, 4.1, 3.5], "range_without_RPBE": [3.3, 2.8, 2.4]}}, "backward": {"rev-vdW-DF2_zero_point_change_to_the_top_eV": 0.0, "rev-vdW-DF2_prefactor_over_the_top_at_300_°C_per_s": "7.9e+12", "log10_rate_constant_per_s": {"rev-vdW-DF2": [8.9, 9.6, 10.1], "r²SCAN+rVV10": [8.7, 9.5, 10.0], "optB88-vdW": [8.3, 9.1, 9.7], "RPBE": [8.4, 9.2, 9.8], "range": [0.6, 0.5, 0.4], "range_without_RPBE": [0.6, 0.5, 0.4]}}}, "in_rev-vdW-DF2": {"apart": {"CH3CC*": "C to 1 Co and 1 Si; C to 1 Co", "CH2CC*": "C to 2 Co and 1 Si; C to 1 Co and 1 Si; C to 1 Co", "H*": "H to 1 Co and 1 Si"}, "along_the_path": {"before": {"eV_against_the_top_on_the_structures_mesh": -0.64, "parting_C3–H4_Å": 1.11, "bonded": "C to 2 Co and 1 Si (×2)"}, "top": {"eV_against_the_top_on_the_structures_mesh": 0.0, "parting_C3–H4_Å": 1.76, "bonded": "C to 2 Co and 1 Si (×2); C to 1 Co; H to 1 Co"}, "after": {"eV_against_the_top_on_the_structures_mesh": -0.06, "parting_C3–H4_Å": 2.27, "bonded": "C to 2 Co and 1 Si (×2); C to 1 Co; H to 1 Co and 1 Si"}}, "at_the_top": {"bonds_to_the_slab_Å": {"C1–Co(s)": [1.8, 2.29], "C1–Si(s)": [2.0], "C2–Co(s)": [2.09, 2.17], "C2–Si(s)": [2.1], "C3–Co(s)": [2.06], "H4–Co(s)": [1.51]}, "own_bonds_Å": {"C1–C2": 1.36, "C2–C3": 1.43, "C3–H5": 1.1, "C3–H6": 1.09}, "bader_charge_e": -1.26, "bader_charges_e": {"C1": -0.66, "C2": -0.54, "C3": -0.06, "H4": -0.12, "H5": 0.06, "H6": 0.06}, "work_function_eV": {"clean": 4.79, "with_it": 4.54}, "d_band_centre_of_the_bonded_atoms_when_clean_eV": -1.15, "largest_move_of_a_slab_atom_Å": 0.26, "wavenumbers_cm-1": "608i 109 247 268 319 366 408 446 580 787 933 999 1022 1396 1527 1880 2982 3059", "structure_Å": "C1 0.00 0.00 1.10; C2 -0.81 1.08 1.20; C3 -1.60 1.98 1.99; H4 -3.15 2.39 1.28; H5 -1.17 2.96 2.21; H6 -2.14 1.53 2.84; Co(s) 0.09 1.35 -0.75; Si(s) -1.56 -0.40 -0.09; Co(s) 0.72 -1.20 -0.03; Co(s) -2.38 1.90 0.09"}}, "run_times": ["a search for a fragment's poses with the learned potential PET-MAD (102 atoms): 902 s on 16 vCPUs (Intel Xeon).", "a search for a step's saddles with the learned potential PET-MAD (102 atoms): 753 s on 16 vCPUs (Intel Xeon).", "rev-vdW-DF2 search for a saddle and its ends in our DFT code, with the learned potential PET-MAD choosing the steps (102 atoms): 3,757 s on 16 vCPUs (Intel Xeon).", "rev-vdW-DF2 relaxation of a slab in our DFT code (96 atoms): 26 s on 16 vCPUs (AMD EPYC).", "rev-vdW-DF2 single point on a slab in our DFT code, with a search for lower electronic states, 3 runs (96 to 102 atoms): 18 to 850 s each on 16 vCPUs (AMD EPYC, Intel Xeon).", "r²SCAN+rVV10 single point on a slab in our DFT code, with a search for lower electronic states, 2 runs (96 to 102 atoms): 173 to 392 s each on 16 vCPUs (AMD EPYC, Intel Xeon).", "optB88-vdW single point on a slab in our DFT code, with a search for lower electronic states, 2 runs (96 to 102 atoms): 42 to 74 s each on 16 vCPUs (AMD EPYC, Intel Xeon).", "RPBE single point on a slab in our DFT code, with a search for lower electronic states, 2 runs (96 to 102 atoms): 36 to 138 s each on 16 vCPUs (AMD EPYC, Intel Xeon).", "searches for saddles and their ends with a learned potential, and not DFT (102 atoms): 8 s on one shared H100.", "rev-vdW-DF2 force constants of an adsorbate by finite differences in our DFT code (102 atoms): 1,416 s on 16 vCPUs (Intel Xeon)."]}